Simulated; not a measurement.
{"formula": "Cu4TiS4", "space_group": "I-42m", "property": "Seebeck coefficient against doping and temperature", "of": {"carriers": "electrons"}, "method": {"name": "Boltzmann equation at a constant relaxation time, on r²SCAN's bands with spin–orbit coupling", "program": "The DFT code and BoltzTraP2 26.3.1"}, "notes": ["BoltzTraP2 interpolated the bands from 155 k-points that symmetry leaves distinct, and misses further points near the edges by about 1 meV.", "Each mass is that of one parabolic band with as many electrons and the same conductivity or Seebeck coefficient.", "The values without an axis are for grains of all orientations side by side.", "While one sign of carrier conducts, the coefficient depends on how the relaxation time changes with energy, and not on its length. The second set of values has scattering in proportion to the density of states, which in doped crystals missed measurements by more, nearly always falling short, and sometimes had the wrong sign.", "Doping only moves the Fermi level in the static crystal's bands, which is crude at 10²¹ per cm³. Phonon drag and polarons are left out, and whether the crystal can be so doped or so heated isn't calculated.", "The remaining notes are on the crystal's structure and ground state.", "r²SCAN puts Cu's and Ag's filled d levels too high, so such a compound's gap is typically 0.6 to 1.1 eV too narrow, and can close."], "caution": "Some of these results are doubtful; see the notes after them.", "values": {"net_doping_per_cm3": [1e+18, 1e+19, 1e+20, 1e+21], "seebeck_coefficient_microvolt_per_K": {"300 K": [-623, -425, -233, -71], "600 K": [-713, -515, -318, -141], "900 K": [-772, -578, -381, -196]}, "seebeck_coefficient_with_scattering_by_density_of_states_microvolt_per_K": {"300 K": [-559, -362, -180, -44], "600 K": [-657, -459, -264, -81], "900 K": [-708, -512, -314, -124]}, "seebeck_coefficient_by_axis_microvolt_per_K": {"a": {"300 K": [-617, -419, -228, -74], "600 K": [-714, -516, -320, -147], "900 K": [-777, -583, -387, -203]}, "c": {"300 K": [-629, -432, -239, -68], "600 K": [-711, -513, -316, -134], "900 K": [-767, -571, -374, -187]}}, "conductivity_over_relaxation_time_1e18_per_ohm_m_s": {"300 K": [0.021, 0.21, 2.0, 15], "600 K": [0.016, 0.16, 1.5, 13], "900 K": [0.012, 0.12, 1.1, 10]}, "conductivity_over_relaxation_time_by_axis_1e18_per_ohm_m_s": {"a": {"300 K": [0.017, 0.17, 1.6, 12], "600 K": [0.012, 0.12, 1.2, 10], "900 K": [0.0093, 0.093, 0.92, 8.1]}, "c": {"300 K": [0.03, 0.3, 2.9, 23], "600 K": [0.023, 0.23, 2.2, 18], "900 K": [0.016, 0.16, 1.6, 14]}}, "undoped_seebeck_coefficient_microvolt_per_K": {"900 K": -207}, "undoped_seebeck_coefficient_with_scattering_by_density_of_states_microvolt_per_K": {"900 K": -542}, "undoped_seebeck_coefficient_by_axis_microvolt_per_K": {"a": {"900 K": -40}, "c": {"900 K": -470}}, "undoped_conductivity_over_relaxation_time_1e18_per_ohm_m_s": {"900 K": 0.00099}, "undoped_conductivity_over_relaxation_time_by_axis_1e18_per_ohm_m_s": {"a": {"900 K": 0.00091}, "c": {"900 K": 0.0012}}, "undoped_carriers_of_each_sign_per_cm3": {"900 K": 5.2e+16}, "fermi_level_above_the_conduction_band_bottom_eV": {"300 K": [-0.12, -0.06, 0.0, 0.11], "600 K": [-0.31, -0.19, -0.07, 0.08], "900 K": [-0.53, -0.35, -0.17, 0.03]}, "conductivity_mass_in_electron_masses": {"300 K": [1.3, 1.3, 1.4, 1.8], "600 K": [1.8, 1.8, 1.8, 2.2], "900 K": [2.4, 2.4, 2.5, 2.8]}, "seebeck_mass_in_electron_masses": {"300 K": [2.7, 2.7, 2.7, 2.4], "600 K": [2.7, 2.7, 2.7, 2.8], "900 K": [3.0, 3.0, 3.0, 3.1]}, "highest_power_factor_over_relaxation_time_1e10_W_per_m_K2_s": {"300 K": 12, "600 K": 26, "900 K": 38}, "doping_at_that_power_factor_per_cm3": {"300 K": 3e+20, "600 K": 7e+20, "900 K": 1e+21}, "seebeck_coefficient_at_that_power_factor_microvolt_per_K": {"300 K": -162, "600 K": -161, "900 K": -196}, "gap_of_these_bands_eV": 1.58}, "structure": {"cell": {"a": 5.414, "c": 10.552}, "sites": [["Cu", "4c", 0, 0.5, 0], ["Cu", "4e", 0, 0, 0.2585], ["Ti", "2a", 0, 0, 0], ["S", "8i", 0.2442, 0.2442, 0.1253]], "relaxed_in": "r²SCAN", "starting_structure": "a calculated one from the Materials Project"}, "ground_state": {"method": "r²SCAN", "program": "dft", "energy_above_hull_meV_per_atom": 0, "magnetic_order": "none"}, "notes_on_the_results": {"notes": ["The bands have a gap of 1.58 eV, against a gap of 1.60 eV without spin–orbit coupling.", "Within 0.3 eV of their bottom, the conduction bands have minima at a point near k = (0.19, 0.19, 1) (4 valleys), at the zone-boundary point k = (0, 0, 1) (one valley, 0.02 eV higher) and at a point near k = (0.23, 0, 0.99) (4 valleys, 0.19 eV higher). Here k is in the reciprocal axes of the conventional cell. Valleys with a barrier of under 15 meV between them count as one.", "The undoped values hang on the gap, and the coefficient above all on the assumption that electrons and holes have the same relaxation time. At 900 K they hold only for a perfect crystal, since a real one's defects can outnumber so few carriers. At 900 K the coefficient can be tens of μV/K off, since the sums count no state over 18 kT from the Fermi level. At 300 and 600 K the gap is too wide for the sums to give them.", "The highest power factor is sought among the dopings of 10¹⁷ to 10²¹ per cm³ that give the coefficient the carriers' own sign, and leave the Fermi level within 0.5 eV of the gap. At 900 K it is still rising at one of those limits."], "on_the_method": {"known_error": "In our only tests with gaps over 1 eV in r²SCAN, on three oxides and TiCoSb, whose gaps reach 2.2 eV, it fell short of all 14 measured coefficients, typically by a third."}}, "run_times": {"this_property": ["r²SCAN+SOC single point with band energies, 3 runs (9 atoms, 75 k-points): from 12 s (bands at 27 k-points) to 44 s (bands at 138 k-points) on 16 vCPUs (AMD EPYC), summing to 70 s.", "BoltzTraP2, band interpolation and Boltzmann transport (9 atoms, 24 bands, 155 irreducible k-points): 8 s on 4 vCPUs (AMD EPYC).", "BoltzTraP2, band interpolation and search for valleys (9 atoms, 24 bands, 155 irreducible k-points): 3 s on 4 vCPUs (AMD EPYC).", "Together these used 19 vCPU-minutes."]}}